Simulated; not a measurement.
{"material": "ZrO2 with Sc on 3.12% of the cation sites and F on 1.56% of the anion sites, stress-free", "series": ["Fluorite oxides with 1 Sc on cation sites and 1 F on anion sites, in a cell of 32 formula units, stress-free: the host changes", "ZrO2 with 1 X on cation sites and 1 F on anion sites, in a cell of 32 formula units, stress-free: the element X changes", "ZrO2 with 1 Sc on cation sites and 1 X on anion sites, in a cell of 32 formula units, stress-free: the element X changes", "ZrO2 with n Sc on cation sites and n F on anion sites, in a cell of 32 formula units, stress-free: the number n changes"], "method": "Plane-wave PAW DFT in our DFT code, with static nuclei, in a neutral periodic cell of 32 formula units, Zr31ScO63F. Structures were searched with the learned potential PET-MAD, which also proposed the steps, and relaxed on r²SCAN+rVV10's forces at the k-point (¼, ¼, ¼). Values in r²SCAN, PBEsol and LDA are each relaxed again in that functional, on its own lattice, and HSE06's are single points on the r²SCAN+rVV10 structures. Energies, gaps and charges are taken on four k-points that include Γ, after a search for lower electronic states, which also tries spin in the main method, and in the others if the gap is narrow. A gap is between the last filled and the first empty level there, a defect's included. The smooth cutoff is centred at 570 eV, or 510 eV in HSE06. The cell's edges are free and its angles held. The polar phase's long axis is a, its polar and spacer layers alternate along b, and its polar axis is c. Space groups are those of the pure oxides. The starting state was tested for a plateau by relaxing its atoms further, towards 0.001 eV/Å, and then its cell if they moved, and any fall of over 0.5 meV per formula unit was kept. The reversed states and any minimum on a route weren't tested so. The cations are in one fixed quasi-random arrangement. Coordinations are Hoppe's effective ones, with their weighted bond lengths. The dopants' and vacancies' sites aren't searched again in the reversed state, so it can differ in energy. Uniform reversal is a climbing elastic band on which the rows of anions along c are held in step, as is the ions' net shift along a and b. The atoms are otherwise free. A barrier is its top over the starting state. That top wasn't tested for a second unstable direction, so a lower way may lie beside it. The polarisation is half the charge that a reversal moves along c, by Berry phases. Those phases, and the images' and the reversed state's energies, are at (¼, ¼, ¼). The steepest slope is the field along c at which the band's own path would run downhill throughout. Nothing is relaxed in a field, so it only estimates the intrinsic coercive field. Real films switch by nuclei and moving walls, at lower fields. The free path holds no atoms, and its barrier depends on the cell's size. It was searched with PET-MAD, on which its way between the saddles rests. The other methods have only the saddle that is highest in the main one.", "known_errors": ["The checks against measurements give mean differences, for r²SCAN+rVV10 unless another method is named. Our marks were set beforehand. A value's is in brackets, and changes between compositions or stresses have to be within 50% of their size, with 80% going the right way.", "The polarisation by the tetragonal route, against spontaneous ones inferred from Y-doped HfO2 films: 12% off on 3 values (mark 20%). This met our marks.", "That polarisation, against √3 times the remanent one of (111) HfO2 films with Ce, Y or Zr: 2.1 times as large on 5 values (mark 20%); the changes are 46% off; 2 of 2 go the right way. This missed our marks. A remanent value counts only the part of a film that is polar and switches.", "The steepest slope of a uniform reversal's energy against its polarisation, on the route where it's least, against the coercive fields along c of (111) HfO2 films with Ce, Y or Zr: 7.7 times as large on 5 values (mark 50%). This missed our marks. Films switch by nuclei and moving walls.", "Barriers have no measured values. Other dopants weren't checked, nor the effects of vacancies or strain.", "VASP's r²SCAN+rVV10 differs by 4% on 22 barriers (of 74 meV per formula unit on average).", "In undoped crystals, on 24 barriers (of 106 meV per formula unit on average), the differences from the RPA are 5% for r²SCAN+rVV10, 7% for r²SCAN, 5% for PBEsol, 9% for LDA and 12% for HSE06.", "The free path is searched twice, the second time harder, and the lower sound one is kept. ", "Our DFT code warns that the Berry phases' mesh is coarse, but 2×2×4 k-points changed 15 polarisations by 0.3% at most.", "Another quasi-random arrangement of the dopants changed 48 uniform barriers by 11% on average, and 37 meV per formula unit at most."], "doubts": ["Some of these results are doubtful; see the notes after them."], "starting_state": {"r²SCAN+rVV10": {"a_b_c_A": [5.269, 5.059, 5.085], "volume_per_cation_site_A3": 33.88, "by_element": {"Sc": {"coordination": 6.9, "bond_A": 2.148, "bader_charge_e": 2.14}, "Zr": {"coordination": 6.7, "bond_A": 2.146, "bader_charge_e": 2.69}, "O": {"coordination": 3.4, "bond_A": 2.144, "bader_charge_e": -1.34}, "F": {"coordination": 2.9, "bond_A": 2.217, "bader_charge_e": -0.82}}, "mean_anion_shifts_from_fluorite_A": {"tetragonal_along_a": 0.357, "polar_along_c": 0.287, "antipolar_along_c": 0.282}}, "gap_eV": {"r²SCAN+rVV10": 4.4, "HSE06": 5.52}}, "uniform_reversal": {"by the tetragonal structure": {"motion": "The threefold oxygens go back through their fluorite sites, and the same layers end polar.", "barrier_meV_per_formula_unit": {"r²SCAN+rVV10": 44.1, "r²SCAN": 43.3, "PBEsol": 43.2, "LDA": 39.9, "HSE06": 43.4}, "polarisation_uC_per_cm2": {"r²SCAN+rVV10": 52.3, "r²SCAN": 50.4, "PBEsol": 53.0, "LDA": 54.9}, "steepest_slope_as_a_field_there_and_back_MV_per_cm": {"r²SCAN+rVV10": [11.4, 10.6], "r²SCAN": [11.0, 10.0], "PBEsol": [11.1, 10.4], "LDA": [11.3, 10.6]}, "reversed_state's_energy_meV_per_formula_unit": {"r²SCAN+rVV10": 3.9, "r²SCAN": 3.8, "PBEsol": 3.6, "LDA": 3.6}, "r²SCAN+rVV10": {"tetragonal_minimum": "yes", "anions'_mean_travel_against_the_cations_A": 0.571, "effective_charge_of_an_anion_over_that_travel_e": -1.93, "images": {"charge_switched_uC_per_cm2": [0.0, 7.3, 14.2, 21.4, 29.5, 39.4, 52.2, 65.3, 75.5, 83.3, 90.4, 97.3, 104.6], "energy_meV_per_formula_unit": [0.0, 7.0, 22.5, 37.8, 44.1, 38.6, 32.2, 38.4, 44.1, 39.0, 25.3, 10.7, 3.9], "largest_force_left_eV_per_A": 0.04}}, "top": {"r²SCAN+rVV10": {"a_b_c_A": [5.237, 5.088, 5.095], "volume_per_cation_site_A3": 33.94, "by_element": {"Sc": {"coordination": 6.3, "bond_A": 2.135, "bader_charge_e": 2.15}, "Zr": {"coordination": 6.3, "bond_A": 2.137, "bader_charge_e": 2.69}, "O": {"coordination": 3.2, "bond_A": 2.136, "bader_charge_e": -1.35}, "F": {"coordination": 2.8, "bond_A": 2.21, "bader_charge_e": -0.82}}, "mean_anion_shifts_from_fluorite_A": {"tetragonal_along_a": 0.302, "polar_along_c": 0.117, "antipolar_along_c": 0.086}}, "gap_eV": {"r²SCAN+rVV10": 4.67, "HSE06": 5.8}}}, "with the layers changing roles": {"motion": "The spacer layers turn polar as the polar ones turn into spacers. Halfway is the Pbcn structure, or the tetragonal one where the antipolar shift vanishes.", "barrier_meV_per_formula_unit": {"r²SCAN+rVV10": 111.5, "r²SCAN": 83.6, "HSE06": 65.7}, "HSE06_along_the_band": {"about": "The r²SCAN+rVV10 top is image 6, where the start is 0. HSE06 was run on each inner image whose r²SCAN+rVV10 energy over the start is positive and exceeds 80% of HSE06's at that top, and its highest counts as its top. Its own path wasn't relaxed.", "energy_by_image_meV_per_formula_unit": {"2": 34.1, "3": 57.3, "4": 60.5, "5": 49.5, "6": 52.1, "7": 53.9, "8": 65.7, "9": 63.6, "10": 44.1}}, "another_way": "In r²SCAN+rVV10 this band keeps an antipolar shift halfway, as the Pbcn structure does. A second band to the same state, begun by the tetragonal structure, has a barrier of 51.6 meV per formula unit. So this route's other values aren't for the lowest way to that state.", "polarisation_uC_per_cm2": {"r²SCAN+rVV10": 52.6, "r²SCAN": 50.6, "PBEsol": 53.3, "LDA": 55.3}, "steepest_slope_as_a_field_there_and_back_MV_per_cm": {"r²SCAN+rVV10": [17.7, 14.4], "r²SCAN": [14.4, 11.8]}, "reversed_state's_energy_meV_per_formula_unit": {"r²SCAN+rVV10": 16.3, "r²SCAN": 16.0, "PBEsol": 16.6, "LDA": 17.3}, "no_field": "In PBEsol and LDA the band takes another way, or is too irregular for one.", "antipolar_shift_near_halfway_A": {"r²SCAN+rVV10": 0.33, "r²SCAN": 0.36, "PBEsol": 0.01, "LDA": 0.0}, "r²SCAN+rVV10": {"anions'_mean_travel_against_the_cations_A": 0.57, "effective_charge_of_an_anion_over_that_travel_e": -1.95, "images": {"charge_switched_uC_per_cm2": [0.0, 10.9, 23.2, 34.0, 43.3, 51.5, 52.3, 50.5, 60.5, 69.9, 81.3, 94.3, 105.1], "energy_meV_per_formula_unit": [0.0, 13.2, 51.8, 89.6, 108.4, 111.6, 111.6, 111.4, 109.3, 93.2, 60.3, 28.0, 16.3], "largest_force_left_eV_per_A": 0.03}}, "top": {"r²SCAN+rVV10": {"a_b_c_A": [5.612, 5.025, 5.183], "volume_per_cation_site_A3": 36.54, "by_element": {"Sc": {"coordination": 5.9, "bond_A": 2.094, "bader_charge_e": 2.15}, "Zr": {"coordination": 5.7, "bond_A": 2.094, "bader_charge_e": 2.7}, "O": {"coordination": 2.9, "bond_A": 2.093, "bader_charge_e": -1.35}, "F": {"coordination": 2.8, "bond_A": 2.216, "bader_charge_e": -0.82}}, "mean_anion_shifts_from_fluorite_A": {"tetragonal_along_a": 0.521, "polar_along_c": 0.003, "antipolar_along_c": 0.331}}, "gap_eV": {"r²SCAN+rVV10": 5.03, "HSE06": 6.19}}}, "across the cation planes": {"motion": "The threefold oxygens go on through a plane of cations, by the Pbcm structure. That moves charge the opposite way to the other two routes.", "barrier_meV_per_formula_unit": {"r²SCAN+rVV10": 126.3, "r²SCAN": 138.6, "PBEsol": 131.4, "LDA": 128.4, "HSE06": 159.0}, "polarisation_uC_per_cm2": {"r²SCAN+rVV10": 65.6, "r²SCAN": 66.9, "PBEsol": 65.4, "LDA": 65.3}, "steepest_slope_as_a_field_there_and_back_MV_per_cm": {"r²SCAN+rVV10": [13.4, 13.4], "r²SCAN": [14.3, 14.3], "PBEsol": [14.1, 14.1], "LDA": [14.2, 14.2]}, "reversed_state's_energy_meV_per_formula_unit": {"r²SCAN+rVV10": 0.0, "r²SCAN": 0.0, "PBEsol": 0.0, "LDA": 0.0}, "r²SCAN+rVV10": {"anions'_mean_travel_against_the_cations_A": 0.697, "effective_charge_of_an_anion_over_that_travel_e": -1.99, "images": {"charge_switched_uC_per_cm2": [0.0, 8.7, 19.6, 33.9, 49.5, 65.6, 81.6, 97.2, 111.5, 122.5, 131.2], "energy_meV_per_formula_unit": [0.0, 8.2, 33.8, 74.2, 111.3, 126.2, 111.3, 74.4, 34.0, 8.3, 0.0], "largest_force_left_eV_per_A": 0.03}}, "top": {"r²SCAN+rVV10": {"a_b_c_A": [5.296, 5.006, 4.989], "volume_per_cation_site_A3": 33.07, "by_element": {"Sc": {"coordination": 6.0, "bond_A": 2.101, "bader_charge_e": 2.13}, "Zr": {"coordination": 6.1, "bond_A": 2.125, "bader_charge_e": 2.68}, "O": {"coordination": 3.1, "bond_A": 2.11, "bader_charge_e": -1.34}, "F": {"coordination": 2.1, "bond_A": 2.151, "bader_charge_e": -0.82}}, "mean_anion_shifts_from_fluorite_A": {"tetragonal_along_a": 0.37, "polar_along_c": 0.624, "antipolar_along_c": 0.624}}, "gap_eV": {"r²SCAN+rVV10": 4.52, "HSE06": 5.53}}}}, "easiest_uniform_route": {"r²SCAN+rVV10": "by the tetragonal structure", "r²SCAN": "by the tetragonal structure", "HSE06": "by the tetragonal structure", "note": "r²SCAN+rVV10 counts the second band with the layers changing roles. The other methods have only the first bands."}, "lowest_free_path_found": {"search": "PET-MAD relaxed 14 paths, towards 3 reversed states. The one that was kept, by its r²SCAN+rVV10 top, began as the route by the tetragonal structure, taken as a moving front. It has 2 high summits in PET-MAD, of which r²SCAN+rVV10 refined 1. No path began from the second, lower band with the layers changing roles, which might have led to a lower one.", "barrier_meV_per_formula_unit": {"r²SCAN+rVV10": 43.9, "r²SCAN": 42.9, "PBEsol": 42.7, "LDA": 39.1, "HSE06": 42.9}, "note": "Its rows of oxygen are in step at its top, as at a saddle of uniform reversal, though a single atom can lead the motion there.", "r²SCAN+rVV10": {"barrier_eV_per_cell": 1.4, "rows_of_oxygen_at_the_top": {"under a fifth of the way": 0, "on their way": 8, "over four fifths of the way": 0}}, "top": {"r²SCAN+rVV10": {"a_b_c_A": [5.238, 5.088, 5.095], "volume_per_cation_site_A3": 33.94, "by_element": {"Sc": {"coordination": 6.4, "bond_A": 2.133, "bader_charge_e": 2.14}, "Zr": {"coordination": 6.4, "bond_A": 2.138, "bader_charge_e": 2.69}, "O": {"coordination": 3.2, "bond_A": 2.137, "bader_charge_e": -1.35}, "F": {"coordination": 2.7, "bond_A": 2.194, "bader_charge_e": -0.82}}, "mean_anion_shifts_from_fluorite_A": {"tetragonal_along_a": 0.303, "polar_along_c": -0.117, "antipolar_along_c": -0.089}}, "gap_eV": {"r²SCAN+rVV10": 4.65, "HSE06": 5.78}}}, "changes": {"from": "ZrO2, stress-free", "the barrier to uniform reversal by the tetragonal structure, in meV per formula unit": {"r²SCAN+rVV10": 1.9, "r²SCAN": 2.5, "PBEsol": 1.7, "LDA": 0.9, "HSE06": 2.3, "methods_agree_on_the_sign": "too close to tell"}, "the barrier to uniform reversal with the layers changing roles, in meV per formula unit": {"r²SCAN+rVV10": 2.4, "r²SCAN": 4.4, "HSE06": 6.2, "methods_agree_on_the_sign": "yes among these, but there is no value in PBEsol and LDA", "note": "The other case's record lists a doubt on this."}, "the barrier to uniform reversal across the cation planes, in meV per formula unit": {"r²SCAN+rVV10": -2.8, "r²SCAN": -3.8, "PBEsol": -3.4, "LDA": -2.3, "HSE06": -4.8, "methods_agree_on_the_sign": "yes"}, "the barrier on the lowest free path found, in meV per formula unit": {"r²SCAN+rVV10": 1.7, "r²SCAN": 2.1, "PBEsol": 1.1, "LDA": 0.8, "HSE06": 2.0, "methods_agree_on_the_sign": "too close to tell"}, "the polarisation that reverses by the tetragonal structure, in μC/cm²": {"r²SCAN+rVV10": -1.4, "r²SCAN": -1.3, "PBEsol": -1.5, "LDA": -1.5, "methods_agree_on_the_sign": "yes"}, "the polarisation that reverses across the cation planes, in μC/cm²": {"r²SCAN+rVV10": -0.9, "r²SCAN": -0.9, "PBEsol": -0.8, "LDA": -0.8, "methods_agree_on_the_sign": "yes"}}, "r²SCAN+rVV10_structure_at_the_top_by_the_tetragonal_structure": {"cell_A": [[10.474, 0.0, 0.0], [0.0, 10.176, 0.0], [0.0, 0.0, 10.19]], "fractional_positions": {"Sc": "0.0164 0.0136 0.0177", "Zr": "0.0063 0.0043 0.5101; 0.9929 0.2463 0.2595; 0.9940 0.2458 0.7626; 0.0055 0.5035 0.0121; 0.0065 0.5014 0.5083; 0.9948 0.7504 0.2586; 0.9980 0.7418 0.7538; 0.2441 0.0020 0.2595; 0.2435 0.0034 0.7617; 0.2565 0.2459 0.0087; 0.2551 0.2472 0.5110; 0.2432 0.5033 0.2601; 0.2436 0.5021 0.7627; 0.2542 0.7508 0.0110; 0.2553 0.7492 0.5109; 0.5086 0.0024 0.0112; 0.5054 0.0031 0.5104; 0.4927 0.2470 0.2613; 0.4933 0.2477 0.7600; 0.5037 0.5008 0.0127; 0.5047 0.5028 0.5116; 0.4930 0.7460 0.2620; 0.4938 0.7461 0.7604; 0.7458 0.0023 0.2602; 0.7422 0.0074 0.7586; 0.7576 0.2444 0.0103; 0.7558 0.2482 0.5108; 0.7451 0.5002 0.2635; 0.7444 0.5024 0.7640; 0.7499 0.7442 0.0185; 0.7560 0.7477 0.5125", "O": "0.1470 0.1345 0.1410; 0.1026 0.1342 0.3903; 0.1454 0.1315 0.6393; 0.1084 0.1376 0.8897; 0.0876 0.3894 0.1572; 0.1604 0.3886 0.4063; 0.0883 0.3873 0.6558; 0.1607 0.3901 0.9082; 0.1463 0.6326 0.1379; 0.1023 0.6335 0.3887; 0.1458 0.6333 0.6401; 0.1008 0.6328 0.8887; 0.0933 0.8867 0.1540; 0.1605 0.8885 0.4045; 0.0900 0.8856 0.6522; 0.1610 0.8868 0.9018; 0.3974 0.1172 0.1381; 0.3522 0.1177 0.3887; 0.3961 0.1188 0.6379; 0.3560 0.1165 0.8885; 0.3386 0.3628 0.1553; 0.4097 0.3623 0.4065; 0.3385 0.3626 0.6564; 0.4092 0.3625 0.9049; 0.3961 0.6171 0.1404; 0.3520 0.6182 0.3896; 0.3959 0.6177 0.6393; 0.3508 0.6186 0.8896; 0.3421 0.8632 0.1551; 0.4101 0.8628 0.4054; 0.3399 0.8631 0.6556; 0.4146 0.8618 0.9066; 0.6470 0.1298 0.1374; 0.6027 0.1317 0.3876; 0.6446 0.1346 0.6372; 0.6045 0.1322 0.8872; 0.5886 0.3858 0.1563; 0.6588 0.3870 0.4061; 0.5885 0.3894 0.6568; 0.6602 0.3872 0.9070; 0.6449 0.6290 0.1420; 0.6024 0.6331 0.3917; 0.6475 0.6337 0.6420; 0.6005 0.6323 0.8923; 0.5920 0.8830 0.1544; 0.6614 0.8883 0.4073; 0.5891 0.8894 0.6574; 0.6703 0.8899 0.9084; 0.8962 0.1177 0.1406; 0.8529 0.1177 0.3903; 0.8955 0.1167 0.6394; 0.8556 0.1174 0.8878; 0.8389 0.3624 0.1549; 0.9082 0.3637 0.4040; 0.8376 0.3617 0.6565; 0.9090 0.3666 0.9039; 0.8955 0.6180 0.1386; 0.8518 0.6181 0.3895; 0.8979 0.6155 0.6373; 0.8515 0.6273 0.8869; 0.8400 0.8606 0.1558; 0.9106 0.8631 0.4064; 0.8401 0.8596 0.6635", "F": "0.9193 0.8644 0.9098"}}, "notes_on_the_results": {"doubts": ["In PBEsol the band with the layers changing roles settled on another way than in r²SCAN+rVV10, so its top (50.6 meV per formula unit) isn't counted as this route's barrier.", "In LDA the band with the layers changing roles settled on another way than in r²SCAN+rVV10, so its top (49.3 meV per formula unit) isn't counted as this route's barrier."]}, "run_times": ["tighter r²SCAN+rVV10 relaxations of the phases in our DFT code, 4 runs (96 atoms): 52 to 217 s each on 8 vCPUs (AMD EPYC, Intel Xeon).", "one route's r²SCAN+rVV10 relaxations and elastic bands in our DFT code, with starts and steps from PET-MAD, 4 runs (96 atoms): 628 to 978 s each on 8 vCPUs (AMD EPYC, Intel Xeon).", "a search for paths with PET-MAD, and its r²SCAN+rVV10 saddles in our DFT code, 2 runs (96 atoms): 973 to 1,563 s each on 16 vCPUs (Intel Xeon).", "r²SCAN+rVV10 single points in our DFT code, with a search for lower electronic states and Bader charges (96 atoms): 2,084 s on 8 vCPUs (Intel Xeon).", "the phases, bands and saddle relaxed again in r²SCAN, in our DFT code, with steps from PET-MAD (96 atoms): 3,420 s on 8 vCPUs (Intel Xeon).", "tighter r²SCAN relaxations of the phases in our DFT code (96 atoms): 329 s on 8 vCPUs (Intel Xeon).", "r²SCAN single points in our DFT code, with a search for lower electronic states (96 atoms): 2,318 s on 8 vCPUs (Intel Xeon).", "the phases, bands and saddle relaxed again in PBEsol, in our DFT code, with steps from PET-MAD (96 atoms): 3,020 s on 8 vCPUs (Intel Xeon).", "tighter PBEsol relaxations of the phases in our DFT code (96 atoms): 181 s on 8 vCPUs (Intel Xeon).", "PBEsol single points in our DFT code, with a search for lower electronic states (96 atoms): 115 s on 8 vCPUs (AMD EPYC).", "the phases, bands and saddle relaxed again in LDA, in our DFT code, with steps from PET-MAD (96 atoms): 1,824 s on 8 vCPUs (Intel Xeon).", "tighter LDA relaxations of the phases in our DFT code (96 atoms): 92 s on 8 vCPUs (AMD EPYC).", "LDA single points in our DFT code, with a search for lower electronic states (96 atoms): 163 s on 8 vCPUs (Intel Xeon).", "HSE06 single points in our DFT code, with a search for lower electronic states (96 atoms): 4,109 s on 16 vCPUs (Intel Xeon).", "r²SCAN+rVV10 single points in our DFT code, with a search for lower electronic states and Berry phases (96 atoms): 1,515 s on 8 vCPUs (AMD EPYC).", "r²SCAN single points in our DFT code, with a search for lower electronic states and Berry phases (96 atoms): 2,523 s on 8 vCPUs (Intel Xeon).", "PBEsol single points in our DFT code, with a search for lower electronic states and Berry phases (96 atoms): 340 s on 8 vCPUs (AMD EPYC).", "LDA single points in our DFT code, with a search for lower electronic states and Berry phases (96 atoms): 477 s on 8 vCPUs (Intel Xeon).", "r²SCAN+rVV10 single points in our DFT code, with a search for lower electronic states (96 atoms): 201 s on 8 vCPUs (AMD EPYC 9755).", "HSE06 single points in our DFT code, with a search for lower electronic states (96 atoms): 59 s on one H100."]}